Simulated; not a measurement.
{"formula": "MgCo5MnO12", "space_group": "P1", "property": "band gap", "method": {"name": "HSE06, without phonons or spin–orbit coupling", "program": "dft", "known_error": "In our tests on 44 magnetic insulators of 3d metals, HSE06 missed the measured gap, mostly an edge of absorption, by 0.7 eV on average, and was usually too wide."}, "notes": ["Whether the gap is direct is left open, since the calculated cell is nearly 3 copies of a smaller one, whose bands it folds together.", "The remaining notes are on the crystal's structure and ground state.", "r²SCAN+U+rVV10 can choose the wrong magnetic order, or give one to a crystal that really has none."], "caution": "The crystal's structure or ground state is in some doubt; see the notes after the results.", "structure": {"cell": {"a": 4.843, "b": 4.846, "c": 9.36, "alpha": 80.11, "beta": 85.14, "gamma": 60.02}, "sites": [["Mg", "1a", 0.0104, -0.008, -0.0014], ["Co", "1a", 0.0078, 0.5695, 0.261], ["Co", "1a", 0.0089, 0.0859, 0.7169], ["Co", "1a", 0.342, 0.9056, 0.2578], ["Co", "1a", 0.6727, 0.2396, 0.261], ["Co", "1a", 0.6756, 0.7461, 0.7362], ["Mn", "1a", 0.3423, 0.4138, 0.7335], ["O", "1a", 0.0031, 0.2687, 0.1498], ["O", "1a", 0.0106, 0.7285, 0.8408], ["O", "1a", 0.0086, 0.455, 0.6289], ["O", "1a", 0.0055, 0.8721, 0.3587], ["O", "1a", 0.3301, 0.6146, 0.1498], ["O", "1a", 0.3409, 0.2084, 0.3581], ["O", "1a", 0.3243, 0.0458, 0.8409], ["O", "1a", 0.3484, 0.7755, 0.6286], ["O", "1a", 0.6773, 0.5359, 0.3581], ["O", "1a", 0.6688, 0.1153, 0.6289], ["O", "1a", 0.6865, 0.9417, 0.1495], ["O", "1a", 0.6931, 0.3595, 0.8408]], "relaxed_in": "r²SCAN+U+rVV10 (U = 2.3 eV on Co and 1.7 eV on Mn)", "starting_structure": "a calculated one from the Materials Project"}, "values": {"band_gap_eV": 2.44, "gap_type": null, "least_direct_gap_eV": null, "sizes_of_the_largest_moments_within_atomic_spheres_μB": {"Mn": 2.63, "Co": 1.01}}, "ground_state": {"method": "r²SCAN+U+rVV10", "program": "dft", "energy_above_hull_meV_per_atom": 130, "band_gap_eV": 1.4, "magnetic_order": "ferrimagnetic", "kind_of_order_is_decided_in_this_method": false}, "notes_on_the_results": {"notes": ["The remaining notes are on the crystal's structure and ground state.", "The magnetic order is undecided, since the lowest states are too close to rank with confidence."]}, "run_times": {"this_property": ["HSE06 single point with band energies (19 atoms, 50 k-points, bands at 8 k-points, spin-polarised): 1.8 min on 16 vCPUs (AMD EPYC)."]}}